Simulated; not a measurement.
{"formula": "IrPdZn4", "space_group": "C2/m", "property": "orbital make-up of the electronic states", "method": {"name": "r²SCAN, with Löwdin's projections of the states", "program": "our DFT code", "known_error": "In our tests on 61 crystals, our DFT code and VASP agreed within 0.05 eV on a centre and 1 point on a share nine times in ten, but another choice of orbitals often changes a share by 10 to 60% of itself, and typically moves a centre by 0.1 eV, or by 0.3 for an early metal's d and 0.7 for a metal's p."}, "notes": ["Our DFT code projects the states on free atoms' orbitals, made orthogonal by Löwdin's method, and our own script averages over energy, so counts and shares are approximate.", "A shell's centre is the mean energy of the middle 80% of its filled states, over all its element's atoms, and its marks are the means around their 10% and 90% points. Its count includes its share of the bonds, so a formally empty shell has one too.", "In our tests against measurement (in arXiv:1505.05245 and arXiv:2007.11150), r²SCAN put the d states of Zn and Cd 1.6 to 3.2 eV too high.", "Energies are from the Fermi level, and states are counted down to −12 eV, or −17 for Zn 3d. A shell may have gaps between its marks, so its centre is a mean and needn't be a level. Weight in a distant band can pull a mark far out, and the centre too.", "Densities of states are of both spins, and are converged to about 5%, except beside narrow peaks and in dips. Those at the Fermi level are averaged over about 0.1 eV, so beside a steep edge they take in its tail.", "These states are calculated without spin–orbit coupling, which would split Ir 5d."], "caution": "Some of these results are doubtful; see the notes after them.", "values": {"filled_shells": {"Ir 5d": {"electrons_per_atom": 8.6, "centre_eV": -2.55, "lower_mark_eV": -5.7, "upper_mark_eV": -0.7}, "Pd 4d": {"electrons_per_atom": 9.6, "centre_eV": -3.35, "lower_mark_eV": -5.6, "upper_mark_eV": -2.0}, "Zn 3d": {"electrons_per_atom": 10.0, "centre_eV": -7.59, "lower_mark_eV": -8.2, "upper_mark_eV": -6.9}}, "states_at_the_fermi_level_per_eV_per_atom": 0.3, "mean_states_per_eV_per_atom_in_ranges_from_the_fermi_level": {"−1.5 to 0 eV": 0.45, "−0.3 to 0 eV": 0.31, "0 to 0.3 eV": 0.3, "0 to 1.5 eV": 0.29}, "shares_at_the_fermi_level_percent": {"Ir 5d": 25, "Pd 4d": 8, "Zn 3d": 2, "the rest": 64}, "states_at_the_fermi_level_per_eV_per_atom_of_its_element": {"Ir 5d": 0.45, "Pd 4d": 0.15, "Zn 3d": 0.009}}, "structure": {"cell": {"a": 8.849, "b": 2.865, "c": 7.168, "beta": 113.9}, "sites": [["Ir", "2a", 0, 0, 0], ["Pd", "2c", 0, 0, 0.5], ["Zn", "4i", 0.3365, 0, 0.1646], ["Zn", "4i", 0.3357, 0, 0.6721]], "relaxed_in": "r²SCAN", "starting_structure": "a calculated one from the Alexandria database"}, "ground_state": {"method": "r²SCAN", "program": "our DFT code", "energy_above_hull_meV_per_atom": 62, "magnetic_order": "none"}, "notes_on_the_results": {"notes": ["Within 1.5 eV of the Fermi level the density of states, per eV and atom and averaged over about 0.1 eV, is highest (0.64) at −0.70 eV. Within 1.5 eV of the Fermi level it is lowest (0.26) at +1.10 eV.", "The rest of the states lies in shells that aren't named, such as most elements' outer s, or in no orbital, as between the atoms. At the Fermi level it is so large that the named shells are a poor description. Most metals' empty p shells aren't projected on, so their neighbours' counts and shares take in part of that weight."]}, "run_times": {"this_property": ["Our DFT code, r²SCAN single point with density of states (6 atoms, 13×13×13 k-mesh, 25×25×25 k-mesh for the density of states): 91 s on 16 vCPUs (AMD EPYC)."]}}